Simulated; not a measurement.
{"formula": "MgSiAsP", "space_group": "Cc", "property": "core-level shift in X-ray photoemission", "of": {"line": "As 3d", "reference": "arsenic, in space group 166"}, "method": {"name": "r²SCAN without spin–orbit coupling, with a core electron taken out of one atom in a supercell of 64 atoms, and the valence electrons relaxed (ΔSCF). Our own script subtracts the reference crystal's result", "program": "VASP 6.6.1, with our DFT code and pydefect 0.10.1 for a charged supercell's images", "known_error": "In our tests on 31 lines of mostly covalent crystals with a gap and no oxygen or halogen, it missed the measured shifts by 0.3 eV on average, usually too high, and by about 0.9 in diamond, AlN and ZnS, while in ionic oxides most shifts were about 1 eV too high."}, "notes": ["The hole leaves the supercell charged. The screening part includes a correction of +0.23 eV for its periodic images, with the electrons' permittivity of 8.1 to 8.5 that our DFT code gives in r²SCAN.", "Counted from the valence band's top, as the known error's measurements of such crystals are too, a shift tells as much of that top as of the atom's charge. Counted from the Fermi level, as most spectra are, the line would lie higher by up to that top's real distance from the conduction band. The top is r²SCAN's, whose error differs between kinds of state, so a small shift between two crystals with unlike tops may be the functional's.", "A positive shift is a higher binding energy than the reference's. The initial-state part is from the level's depth in the ground state, and the screening part is positive where the hole is screened less well than in the reference. Satellites, vibrations and surfaces are left out.", "The level's depth is from the crystal's own cell, and the screening part from two runs of the supercell with the same settings, with the hole and without. There the hole's atom is a species of its own, and the others may have softer PAW files.", "The reference was calculated at its measured structure.", "The remaining notes are on the crystal's structure and ground state.", "The gap in r²SCAN is typically 20 to 30% too narrow, by our tests."], "caution": "Some of these results are doubtful; see the notes after them.", "structure": {"cell": {"a": 8.232, "b": 8.232, "c": 6.594, "beta": 127.78}, "sites": [["Mg", "4a", 0, 0.1317, 0], ["Si", "4a", 0.0118, 0.3802, 0.4996], ["As", "4a", 0.1519, 0.1429, 0.7494], ["P", "4a", 0.1127, 0.3969, 0.2502]], "relaxed_in": "r²SCAN", "starting_structure": "a calculated one from the Open Quantum Materials Database"}, "values": {"binding_energy_from_the_valence_band_top_eV": 39.91, "binding_energy_shift_eV": -1.79, "initial_state_part_eV": -2.32, "screening_part_eV": 0.53, "counted_from": "the valence band's top", "reference_counted_from": "the Fermi level"}, "ground_state": {"method": "r²SCAN", "program": "our DFT code", "energy_above_hull_meV_per_atom": 2, "magnetic_order": "none"}, "notes_on_the_results": {"notes": ["In the supercell of the reference, arsenic, the hole raises the Fermi level by 0.2 eV, so these energies may all be too low by up to that much."]}, "run_times": {"this_property": ["Our DFT code, r²SCAN DFPT permittivity and Born charges with their ground state (8 atoms, 5×5×5 k-mesh, further k-points of its own for the field's response): 34 s on 16 vCPUs (AMD EPYC).", "pydefect, image-charge correction: 2 s on 4 vCPUs (AMD EPYC).", "Its runs, timed or not, include those on its reference."]}}